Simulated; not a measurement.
{"series": "Defects on In's site in InAs, at a charge of +2, as scatterers of heat", "what_changes": "the guest", "about": "These values are gathered from the members' own records, and the series may have further members that aren't given here. A pair of members is compared in the methods that have both. The methods disagree on it if two put it in opposite orders, each by more than any stated margin, and it's otherwise too close to tell if one is within that margin. Signs are counted likewise. A percentage is null where the mean size is within the margin. Agreement between methods doesn't show that they're right.", "quantities": [{"quantity": "the thermal resistivity that 1e20 defects per cm³ add at 300 K, in m K/kW", "methods_and_checks": ["Each value is from VASP's force constants in that method, our T-matrix for one defect, and phono3py's Boltzmann equation, with our own sum over the three lowest branches. HSE06 and PBEsol take part of their force constants from r²SCAN, so the three aren't independent. Scattering by free carriers is left out, and for dopants that give them the measured added resistivity is typically four times r²SCAN's. For other impurities r²SCAN's is typically off by a factor of 1.6, either way. Both missed our pass mark of 1.5. Defects nearly always lower the conductivity, so the tally of signs says little here."], "members": [{"member": "P", "r²SCAN": 18.1, "HSE06": 16.2, "PBEsol": 20.6}, {"member": "Sb", "r²SCAN": 9.2, "HSE06": 7.89, "PBEsol": 11.7}, {"member": "Ta", "r²SCAN": 28.2, "HSE06": 30.6, "PBEsol": 37.6}], "agreement": {"all methods": {"on_each_member's_sign": {"agree": 3, "disagree": 0}, "on_each_pair's_order": {"agree": 3, "disagree": 0}}, "HSE06 against r²SCAN": {"on_each_member's_sign": {"agree": 3, "disagree": 0}, "on_each_pair's_order": {"agree": 3, "disagree": 0}, "mean_difference": -0.27, "mean_absolute_difference_as_percent_of_the_mean_size": 10.1, "mean_absolute_difference_in_changes_between_members_as_percent_of_their_mean_size": 22.6}, "PBEsol against r²SCAN": {"on_each_member's_sign": {"agree": 3, "disagree": 0}, "on_each_pair's_order": {"agree": 3, "disagree": 0}, "mean_difference": 4.8, "mean_absolute_difference_as_percent_of_the_mean_size": 25.9, "mean_absolute_difference_in_changes_between_members_as_percent_of_their_mean_size": 36.3}}}, {"quantity": "the fall in the conductivity, as a mean over directions, at 300 K with 1e20 defects per cm³, in per cent", "methods_and_checks": ["Each value is from VASP's force constants in that method, our T-matrix for one defect, and phono3py's Boltzmann equation, with our own sum over the three lowest branches. HSE06 and PBEsol take part of their force constants from r²SCAN, so the three aren't independent. Scattering by free carriers is left out, and for dopants that give them the measured added resistivity is typically four times r²SCAN's. For other impurities r²SCAN's is typically off by a factor of 1.6, either way. Both missed our pass mark of 1.5. Defects nearly always lower the conductivity, so the tally of signs says little here."], "members": [{"member": "P", "r²SCAN": 31.5, "HSE06": 31.6, "PBEsol": 30.8}, {"member": "Sb", "r²SCAN": 18.9, "HSE06": 18.3, "PBEsol": 20.1}, {"member": "Ta", "r²SCAN": 41.7, "HSE06": 46.5, "PBEsol": 44.8}], "agreement": {"margin": 1.0, "all methods": {"on_each_member's_sign": {"agree": 3, "disagree": 0}, "on_each_pair's_order": {"agree": 3, "disagree": 0}}, "HSE06 against r²SCAN": {"on_each_member's_sign": {"agree": 3, "disagree": 0}, "on_each_pair's_order": {"agree": 3, "disagree": 0}, "mean_difference": 1.43, "mean_absolute_difference_as_percent_of_the_mean_size": 6.0, "mean_absolute_difference_in_changes_between_members_as_percent_of_their_mean_size": 23.7}, "PBEsol against r²SCAN": {"on_each_member's_sign": {"agree": 3, "disagree": 0}, "on_each_pair's_order": {"agree": 3, "disagree": 0}, "mean_difference": 1.2, "mean_absolute_difference_as_percent_of_the_mean_size": 5.4, "mean_absolute_difference_in_changes_between_members_as_percent_of_their_mean_size": 16.7}}}, {"quantity": "the guest's mean stiffness against being moved alone, as a change in per cent from that of the atom that it replaces", "methods_and_checks": ["Each value is from VASP's force constants in that method, our T-matrix for one defect, and phono3py's Boltzmann equation, with our own sum over the three lowest branches. HSE06 and PBEsol take part of their force constants from r²SCAN, so the three aren't independent. Scattering by free carriers is left out, and for dopants that give them the measured added resistivity is typically four times r²SCAN's. For other impurities r²SCAN's is typically off by a factor of 1.6, either way. Both missed our pass mark of 1.5."], "members": [{"member": "P", "r²SCAN": 18.0, "HSE06": 29.0, "PBEsol": 20.0}, {"member": "Sb", "r²SCAN": 21.0, "HSE06": 28.0, "PBEsol": 20.0}, {"member": "Ta", "r²SCAN": 99.0, "HSE06": 95.0, "PBEsol": 102.0}], "agreement": {"margin": 2.0, "all methods": {"on_each_member's_sign": {"agree": 3, "disagree": 0}, "on_each_pair's_order": {"agree": 2, "disagree": 0, "too_close_to_tell": 1}}, "HSE06 against r²SCAN": {"on_each_member's_sign": {"agree": 3, "disagree": 0}, "on_each_pair's_order": {"agree": 2, "disagree": 0, "too_close_to_tell": 1}, "mean_difference": 4.67, "mean_absolute_difference_as_percent_of_the_mean_size": 15.9, "mean_absolute_difference_in_changes_between_members_as_percent_of_their_mean_size": 18.5}, "PBEsol against r²SCAN": {"on_each_member's_sign": {"agree": 3, "disagree": 0}, "on_each_pair's_order": {"agree": 2, "disagree": 0, "too_close_to_tell": 1}, "mean_difference": 1.33, "mean_absolute_difference_as_percent_of_the_mean_size": 4.3, "mean_absolute_difference_in_changes_between_members_as_percent_of_their_mean_size": 4.9}}}]}